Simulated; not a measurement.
{"formula": "LaNiRhSnAs", "space_group": "P4/nmm", "property": "relaxed structure and formation energy", "method": {"name": "r²SCAN", "program": "dft", "known_error": "On compounds other than oxides and halides in our tests, it missed measured formation enthalpies by 0.06 eV per atom and volumes by 1.6% on average. Its competing phases and elements may have used any of our builds. Put on one zero, their energies agreed within 0.13 meV per atom in nine of ten, but about one magnetic run in fifty ended in another state."}, "notes": ["A learned potential took the relaxation's first steps, and DFT finished it. No distortion of lower symmetry was looked for, except any that an order of spins or orbitals brings, so the crystal may be unstable against one.", "The values with spin–orbit coupling rest on a further run, with no atom moved. All the others leave it out.", "The hull is built from a list of measured and predicted phases of these elements, in the same method. Most of those were relaxed by a learned potential and then loosely by DFT, which in a few left the potential's cell as it was.", "In our tests the cohesive energies of 22 transition metals missed by 0.4 eV per atom on average, and a compound carries its elements' errors in proportion.", "The states at the Fermi level are averaged over about 0.1 eV.", "Our list of phases has no other structure of this formula, so none was compared.", "r²SCAN puts grey tin, the reference for Sn, about 0.1 eV per atom too far below white tin, the metal (against the real difference in Mehl et al., arXiv:2010.07168). So a metal's formation energy can be about 0.1 eV too high for each Sn atom, as our fit to measured intermetallics also finds, with a wide scatter. That changes its energy above the hull only where elemental Sn is a competing phase."], "structure": {"origin_choice": 2, "cell": {"a": 4.321, "c": 10.359}, "sites": [["La", "2c", 0.25, 0.25, 0.222], ["Ni", "2a", 0.75, 0.25, 0], ["Rh", "2c", 0.25, 0.25, 0.6507], ["Sn", "2b", 0.75, 0.25, 0.5], ["As", "2c", 0.25, 0.25, 0.8869]], "relaxed_in": "r²SCAN", "before_relaxation": {"source": "a calculated one from the Open Quantum Materials Database", "space_group": "P4/nmm", "origin_choice": 2, "cell": {"a": 4.34, "c": 10.429}, "sites": [["La", "2c", 0.25, 0.25, 0.2219], ["Ni", "2a", 0.75, 0.25, 0], ["Rh", "2c", 0.25, 0.25, 0.6523], ["Sn", "2b", 0.75, 0.25, 0.5], ["As", "2c", 0.25, 0.25, 0.8868]]}}, "values": {"formation_energy_eV_per_atom": -0.867, "energy_above_hull_meV_per_atom": 63, "cohesive_energy_eV_per_atom": 4.9, "band_gap_eV": 0.0, "states_at_fermi_level_per_eV_per_atom": 0.57, "unenhanced_sommerfeld_coefficient_mJ_per_K2_per_mol_of_atoms": 1.34, "density_g_per_cm3": 8.48, "volume_Å3_per_atom": 19.34, "magnetic_order": "none", "formation_energy_with_spin_orbit_eV_per_atom": -0.866, "band_gap_with_spin_orbit_eV": 0.0, "states_at_fermi_level_with_spin_orbit_per_eV_per_atom": 0.57, "dimensions_of_bonding": 3, "is_polar": false, "nearest_neighbours_Å": {"Rh–As": 2.45, "Ni–As": 2.46, "Rh–Sn": 2.67, "La–Ni": 3.16}, "neighbours": {"La": "4 Ni at 3.16 Å, 5 As (4 at 3.26 and 1 at 3.47 Å), 4 Rh at 3.33 Å and 4 Sn at 3.60 Å", "Ni": "4 As at 2.46 Å, 4 Ni at 3.06 Å and 4 La at 3.16 Å [NiAs₄ tetrahedron, angles 103 to 123°]", "Rh": "1 As at 2.45 Å, 4 Sn at 2.67 Å and 4 La at 3.33 Å", "Sn": "4 Rh at 2.67 Å, 4 Sn at 3.06 Å and 4 La at 3.60 Å [distorted cuboctahedron]", "As": "1 Rh at 2.45 Å, 4 Ni at 2.46 Å and 5 La (4 at 3.26 and 1 at 3.47 Å)"}, "lowest_mixture_of_other_formulas": [{"formula": "LaAs", "space_group": "Fm-3m", "share_of_atoms": 0.4, "formation_energy_eV_per_atom": -1.838, "structure_is_from": "the Materials Project"}, {"formula": "RhSn", "space_group": "Pnma", "share_of_atoms": 0.4, "formation_energy_eV_per_atom": -0.488, "structure_is_by_analogy": true}, {"formula": "Ni", "share_of_atoms": 0.2}], "energy_above_that_mixture_meV_per_atom": 63}, "notes_on_the_results": {"notes": ["Through its 5 As, La shares faces with 4 Ni, edges with 8 La, and corners with 4 La (La–As–La 139°) and 8 Ni. Through its 4 As, Ni shares faces with 4 La, edges with 4 Ni, and corners with 8 La and 4 Ni (Ni–As–Ni 123°). That count leaves out Rh and Sn.", "The formation energy is relative to double hcp La, ferromagnetic fcc Ni, fcc Rh, grey Sn and black As (not its usual form).", "The RhSn in the mixture lies 27 meV per atom below a measured form, which is in space group P2_13 (COD 1538742).", "No lower state came from starting with parallel or opposed spins."]}, "run_times": {"relaxation_and_ground_state": ["The learned potential PET-OMat, first guess at the structure, which DFT may not use (10 atoms): 9 s on 4 vCPUs (AMD EPYC).", "r²SCAN single point, 9 runs (10 atoms): from 9 s (196 k-points, light settings) to 23 s (192 k-points, spin-polarised, light settings) on 4 vCPUs (AMD EPYC), summing to 2.4 min.", "r²SCAN single point, 3 runs (20 atoms, spin-polarised, light settings): from 13 s (98 k-points) to 27 s (96 k-points) on 16 vCPUs (AMD EPYC), summing to 60 s.", "r²SCAN relaxation (10 atoms, 196 k-points, 6 steps): 27 s on 4 vCPUs (AMD EPYC).", "r²SCAN relaxation (10 atoms, 432 k-points, 5 steps): 13 s on 16 vCPUs (AMD EPYC).", "r²SCAN single point with band energies (10 atoms, 256 k-points, bands at 115 k-points): 9 s on 16 vCPUs (AMD EPYC).", "r²SCAN single point with density of states (10 atoms, 147 k-points, 1,176-point k-mesh for the density of states): 9 s on 16 vCPUs (AMD EPYC).", "r²SCAN+SOC single point with density of states (10 atoms, 147 k-points, 1,176-point k-mesh for the density of states): 30 s on 16 vCPUs (AMD EPYC).", "Together these used 44 vCPU-minutes."]}}